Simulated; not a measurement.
{"formula": "C11H12O2", "space_group": "P-1", "property": "band gap", "method": {"name": "HSE06, without phonons or spin–orbit coupling, but for the values that name the coupling", "program": "dft", "known_error": "In our tests on crystals of molecules or rare-gas atoms, HSE06's gap was 2 to 4.6 eV narrower than our G₀W₀'s and 3.8 narrower than one measured band gap, though 0.3 above one edge of absorption."}, "notes": ["HSE06's band edges were sought on its k-mesh, at points where the ground state's bands lie at or near their edges, and where its own levels pointed to a narrower gap. So a place that symmetry doesn't fix is usually taken from those bands, and is only rough.", "Coordinates of k are in the reciprocal axes of the conventional cell."], "structure": {"cell": {"a": 7.316, "b": 7.559, "c": 8.355, "alpha": 68.7, "beta": 81.99, "gamma": 76.14}, "sites": [["C", "2i", 0.0033, 0.2386, 0.2614], ["C", "2i", 0.0563, 0.9417, 0.1975], ["C", "2i", 0.0735, 0.4122, 0.2583], ["C", "2i", 0.1166, 0.108, 0.1864], ["C", "2i", 0.1136, 0.0995, 0.7183], ["C", "2i", 0.171, 0.8031, 0.6547], ["C", "2i", 0.2271, 0.9713, 0.6443], ["C", "2i", 0.2868, 0.3863, 0.2286], ["C", "2i", 0.3069, 0.1355, 0.0973], ["C", "2i", 0.3037, 0.67, 0.5792], ["C", "2i", 0.3522, 0.3313, 0.069], ["H", "2i", 0.0058, 0.542, 0.1568], ["H", "2i", 0.0282, 0.4399, 0.3787], ["H", "2i", 0.1465, 0.8431, 0.1379], ["H", "2i", 0.1576, 0.2297, 0.71], ["H", "2i", 0.282, 0.443, 0.9575], ["H", "2i", 0.3169, 0.1096, 0.9754], ["H", "2i", 0.3298, 0.5192, 0.2185], ["H", "2i", 0.3527, 0.2712, 0.3404], ["H", "2i", 0.3612, 0.9994, 0.5796], ["H", "2i", 0.4131, 0.0203, 0.1767], ["H", "2i", 0.5039, 0.3232, 0.0407], ["H", "2i", 0.4778, 0.3497, 0.5746], ["O", "2i", 0.3095, 0.4935, 0.6293], ["O", "2i", 0.4219, 0.7529, 0.4563]], "relaxed_in": "r²SCAN+rVV10", "starting_structure": "a measured one from the Crystallography Open Database"}, "values": {"band_gap_eV": 4.11, "gap_type": "indirect", "valence_top_at": "zone-boundary point k = (0, 0.5, 0.5)", "conduction_bottom_at": "zone-boundary point k = (0, 0.5, 0)", "least_direct_gap_eV": 4.2, "least_direct_gap_at": "near k = (0.03, 0.36, 0.26)", "band_gap_with_spin_orbit_eV": 4.11}, "ground_state": {"method": "r²SCAN+rVV10", "program": "dft", "energy_above_hull_meV_per_atom": 117, "band_gap_eV": 3.35, "magnetic_order": "none"}, "notes_on_the_results": {"notes": ["Spin–orbit coupling doesn't change the gap in r²SCAN on this structure, and so is taken not to change HSE06's.", "The remaining notes are on the crystal's structure and ground state.", "Its volume ends 5% smaller than in the measured structure from which it began. The calculation leaves out thermal and zero-point expansion."]}, "run_times": {"this_property": ["HSE06 single point with band energies (50 atoms, 12 k-points, bands at 6 k-points): 23 s on 16 vCPUs (AMD EPYC).", "r²SCAN single point, 2 runs (50 atoms): 6 s (24 k-points) and 14 s (100 k-points) on 16 vCPUs (AMD EPYC).", "r²SCAN single point with band energies, 3 runs (50 atoms, 24 k-points): from 7 s (bands at 15 k-points) to 23 s (bands at 121 k-points) on 16 vCPUs, summing to 45 s.", "r²SCAN+SOC single point with band energies (50 atoms, 24 k-points, with a search for the band edges over many further k-points): 30 s on 16 vCPUs (Intel Xeon).", "Together these used 31 vCPU-minutes.", "Of these, the runs added for a study of the band edges with spin–orbit coupling (methods run: r²SCAN, r²SCAN+SOC) used 25 vCPU-minutes.", "A calculation may also rest on runs that weren't added for it."]}}